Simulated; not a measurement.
{"material": "A free film of rutile (P4₂/mnm) GeO2 with (001) faces, 10 layers of cations thick, in a 2×2 cell, at its crystal's own lattice, with 8 × (H2O taken up) on each face of the cell", "series": ["A free film of a compound in the phase rutile (P4₂/mnm) with (001) faces, 10 layers of cations thick, in a 2×2 cell, at its crystal's own lattice, with 8 × (H2O taken up) on each face of the cell. What changes is the compound.", "A free film of rutile (P4₂/mnm) GeO2 with (001) faces, 10 layers of cations thick, in a 2×2 cell, at its crystal's own lattice, with n × (H2O taken up) on each face of the cell. What changes is the number n.", "A free film of rutile (P4₂/mnm) GeO2 with (001) faces, 10 layers of cations thick, in a 2×2 cell, at its crystal's own lattice, with both faces ended alike. What changes is the ending."], "method": "Plane-wave PAW DFT in VASP 6.6.1, with static nuclei and a 600 eV cutoff, on a neutral periodic film of Ge40O96H32 with 14 Å of vacuum and a dipole correction. It was cut from the crystal's r²SCAN+rVV10 structure (indexed on a cell of 4.404, 4.404 and 2.875 Å at 90.0°, 90.0° and 90.0°), with a face of 8.808 × 8.808 Å at 90.0°. Energies are on a 1×2 k-mesh that is shifted off Γ. Levels are on a 2×2 one with Γ, which can miss a band's edge, and so are HSE06's energies, as differences from r²SCAN+rVV10's. One-shot HSE06 is HSE06's energy and levels on r²SCAN+rVV10's orbitals, without self-consistency. There is no vibrational energy, substrate or electrode. The learned potential PET-MAD, with an electrostatic term of ours, relaxed 830 arrangements of a face on 1 cut of the crystal, with the inside held, and then 48 whole films. It also relaxed 3 starts made from the forms that like films take at another thickness or strain, in a smaller cell or in a like compound. With steps from PET-MAD, r²SCAN+rVV10 relaxed 6 structures, and this is the lowest that keeps the phase. The others ended +0.06, +0.10, +0.13, +0.20 and +0.30 eV from it. No larger cell was searched, and no other phase unless this film or a like one fell into it. Its cations were cut only as they can be in the face's smallest cell. Every atom was free, with no symmetry. The other functionals' values are single points on that structure and on its crystal's. By our own marks, a film keeps its phase if at most a twentieth of its middle layers' bonds break, as few are new, and as vectors they lie within 0.35 Å of the crystal's on average. A bond that moves by over 1.2 Å counts as broken.", "known_errors": ["r²SCAN+rVV10's adsorption energies of water, with no vibrations, against 10 heats measured on oxides' powders: 39% off on average (our mark is 25%), and 10 are too large in size; the changes between them are 59% off (mark 50%), and 26 of 33 go the right way. This missed our marks.", "r²SCAN+rVV10's adsorption energies of water and ammonia, with no vibrations, against 6 from thermal desorption off single faces of TiO2 and MgO: 24% off on average (our mark is 25%), and 5 are too large in size; the changes between them are 40% off (mark 50%), and 6 of 6 go the right way. This met our marks.", "r²SCAN+rVV10's surface energies with water, against 7 measured on powders: 62% off on average (our mark is 25%), and 0 are too large in size; the changes between them are 92% off (mark 50%), and 13 of 17 go the right way. This missed our marks.", "The crystals' ionisation energies in HSE06, one-shot or self-consistent, against 9 from photoemission on oxides and GaN: 7% off on average (our mark is 10%), and 3 are too large in size; the changes between them are 71% off (mark 50%), and 24 of 27 go the right way. This missed our marks.", "A search with twice the effort, from another seed, found a lower form, by over 0.02 J/m², in 3 of 34 films with an ending or moved ions that keep their phase. The largest gain was 0.09 J/m², or 8% of their mean surface energy.", "The records give the forms so found, but a film with no such start may have missed as much.", "With hydrogen on the faces, the levels depend on which of several nearly tied arrangements is lowest. In 33 of our first 94 watered films with several forms, those within 0.1 eV of each other differed by over 0.5 eV in the vacuum's step, and by up to 1.9 eV, or 30% of an ionisation energy.", "In PBEsol, Quantum ESPRESSO's energies for each area differ from VASP's by 1.1% on average, in 82 of our bare films.", "On average over the 15 of our bare GeO2 films that had both, one-shot HSE06 differs from self-consistent HSE06 by 0.5% in the energy for each area, +0.01 eV (+0.1%) in the ionisation energy and -0.02 eV (-0.6%) in the gap."], "thickness_at_the_crystal's_density_nm": 1.44, "r²SCAN+rVV10_phase": "Of the 144 bonds that its middle has as cut, it has broken 0, and it has made 0 new. As vectors they lie 0.01 Å from the crystal's. The coordination there is 6.0. So it keeps its phase.", "energies": {"about": "The film's energy over that of its crystal and the gases, for the area of its two faces, so it's their mean. The cell takes up 16 H2O, as free molecules at 0 K.", "surface_energy_J_per_m2": {"r²SCAN+rVV10": -0.433, "r²SCAN": -0.413, "PBEsol": -0.561, "LDA": -1.083, "one-shot HSE06": -0.202}, "the_compound's_usual_phase": "rutile (P4₂/mnm)", "the_film's_energy_over_that_phase's_crystal_and_the_gases_meV_per_cation": {"r²SCAN+rVV10": -104.9, "r²SCAN": -99.9, "PBEsol": -135.9, "LDA": -262.2, "one-shot HSE06": -48.9}, "coverage": "10.31 × (H2O taken up) per nm²", "energy_of_the_change_from_the_bare_film_eV": {"for": "each (H2O taken up)", "r²SCAN+rVV10": -1.813, "r²SCAN": -1.643, "PBEsol": -1.644, "LDA": -2.17, "one-shot HSE06": -1.442, "methods_agree_on_the_sign": "yes"}}, "r²SCAN+rVV10_stress": {"about": "The film's stress beyond its crystal's, as the mean of its two faces. It's positive where a face would shrink, and x is along the cell's first axis.", "surface_stress_N_per_m": {"xx": -1.77, "yy": -1.76, "xy": 0.0}}, "levels_eV": {"the_top's_vacuum_over_the_bottom's": {"r²SCAN+rVV10": 0.0, "r²SCAN": 0.0, "PBEsol": 0.0, "LDA": 0.0}, "about_the_edges": "Against the vacuum beside each face. The film's own edges are its last filled and first empty levels, wherever in the film they lie. The crystal's edges are those of the bulk, placed by the mean potential at the middle layers' cations, so they leave out surface states and confinement.", "the_film's_own_edges": {"r²SCAN+rVV10": {"top": {"ionisation_energy": 6.38, "electron_affinity": 3.5}, "bottom": {"ionisation_energy": 6.37, "electron_affinity": 3.49}, "gap": 2.88}, "one-shot HSE06": {"top": {"ionisation_energy": 7.28, "electron_affinity": 3.18}, "bottom": {"ionisation_energy": 7.27, "electron_affinity": 3.18}, "gap": 4.1}}, "the_crystal's_edges": {"r²SCAN+rVV10": {"top": {"ionisation_energy": 6.27, "electron_affinity": 3.81}, "bottom": {"ionisation_energy": 6.27, "electron_affinity": 3.8}, "gap": 2.46}, "one-shot HSE06": {"top": {"ionisation_energy": 7.18, "electron_affinity": 3.5}, "bottom": {"ionisation_energy": 7.17, "electron_affinity": 3.49}, "gap": 3.68}}, "change_in_the_crystal's_ionisation_energy_from_the_bare_film_as_the_faces'_mean": {"r²SCAN+rVV10": -0.85, "one-shot HSE06": -0.84, "methods_agree_on_the_sign": "yes"}}, "r²SCAN+rVV10_structure": {"about": "Coordinations are Hoppe's effective ones, with their weighted bond lengths. An anion's charge is Bader's, with its hydrogens'. A face's anions are those down to 1.2 Å under its outer layer of cations.", "space_group_within_0.05_A": "Pba2", "its_cut_leaves_two_like_faces": true, "the_crystal": {"coordination": 6.0, "bond_A": 1.887, "bader_charge_e": 2.59, "anions": ["16 O on 3 cations at 1.89 Å, -1.30 e"]}, "layers_of_cations_from_the_top": {"coordination": [6.0, 6.0, 6.0, 6.0, 6.0, 6.0, 6.0, 6.0, 6.0, 6.0], "bond_A": [1.883, 1.888, 1.889, 1.887, 1.887, 1.887, 1.887, 1.889, 1.888, 1.883], "bader_charge_e": [2.58, 2.6, 2.59, 2.59, 2.59, 2.59, 2.59, 2.59, 2.6, 2.58]}, "spacings_between_them_A": [1.493, 1.414, 1.452, 1.429, 1.445, 1.429, 1.451, 1.416, 1.492], "their_changes_from_the_crystal's_percent": [3.9, -1.6, 1.0, -0.6, 0.6, -0.6, 1.0, -1.5, 3.8], "each_face's_anions_and_any_foreign_ones_inside": {"top": ["8 OH on 1 cation at 1.87 Å, -0.64 e", "8 OH on 2 cations at 1.88 Å, -0.65 e"], "bottom": ["8 OH on 1 cation at 1.87 Å, -0.64 e", "8 OH on 2 cations at 1.88 Å, -0.65 e"]}, "cell_A": [[8.808, 0.0, 0.0], [0.0, 8.808, 0.0], [0.0, 0.0, 30.4]], "fractional_positions": {"H": "0.9267 0.3255 0.7700; 0.4267 0.8255 0.7700; 0.5728 0.1737 0.7700; 0.0727 0.6738 0.7700; 0.6739 0.5722 0.7699; 0.3256 0.4272 0.7699; 0.1739 0.0721 0.7699; 0.8257 0.9273 0.7698; 0.6256 0.9914 0.7337; 0.1256 0.4914 0.7337; 0.3740 0.0081 0.7337; 0.4916 0.6256 0.7337; 0.8740 0.5081 0.7337; 0.9916 0.1257 0.7337; 0.0080 0.8738 0.7337; 0.5080 0.3738 0.7337; 0.1237 0.2420 0.2663; 0.2579 0.8760 0.2663; 0.7579 0.3760 0.2663; 0.3755 0.2583 0.2662; 0.6236 0.7420 0.2662; 0.8755 0.7583 0.2662; 0.7413 0.1243 0.2662; 0.2413 0.6243 0.2662; 0.3221 0.0759 0.2301; 0.8222 0.5758 0.2301; 0.1769 0.4241 0.2301; 0.6768 0.9242 0.2300; 0.9238 0.1773 0.2300; 0.5755 0.3231 0.2300; 0.4238 0.6772 0.2300; 0.0755 0.8232 0.2300", "O": "0.3360 0.8710 0.7580; 0.8360 0.3711 0.7579; 0.1635 0.6283 0.7579; 0.6636 0.1283 0.7579; 0.6286 0.6633 0.7579; 0.1286 0.1632 0.7579; 0.3710 0.3362 0.7579; 0.8711 0.8362 0.7579; 0.3970 0.0962 0.7121; 0.8970 0.5962 0.7121; 0.6027 0.9032 0.7121; 0.1027 0.4032 0.7121; 0.0962 0.8968 0.7121; 0.4034 0.6027 0.7121; 0.9034 0.1027 0.7121; 0.5962 0.3968 0.7121; 0.3459 0.8491 0.6657; 0.8459 0.3491 0.6657; 0.1537 0.6505 0.6657; 0.3491 0.3459 0.6657; 0.8491 0.8459 0.6657; 0.6537 0.1505 0.6657; 0.6506 0.6537 0.6657; 0.1506 0.1537 0.6657; 0.4028 0.0973 0.6181; 0.4023 0.5969 0.6181; 0.9028 0.5973 0.6181; 0.9023 0.0969 0.6181; 0.5969 0.9023 0.6181; 0.0969 0.4023 0.6181; 0.0973 0.9027 0.6181; 0.5973 0.4027 0.6181; 0.3469 0.8470 0.5710; 0.3469 0.3470 0.5710; 0.1526 0.6528 0.5710; 0.8469 0.8470 0.5710; 0.1527 0.1527 0.5710; 0.6526 0.1528 0.5710; 0.8469 0.3470 0.5710; 0.6527 0.6527 0.5710; 0.9026 0.0971 0.5236; 0.4026 0.0971 0.5236; 0.4026 0.5971 0.5236; 0.9026 0.5971 0.5236; 0.0969 0.4028 0.5236; 0.0969 0.9028 0.5236; 0.5969 0.9028 0.5236; 0.5969 0.4028 0.5236; 0.3469 0.8471 0.4764; 0.3469 0.3471 0.4764; 0.8469 0.3471 0.4764; 0.1526 0.6528 0.4764; 0.6526 0.6528 0.4764; 0.8469 0.8471 0.4764; 0.1526 0.1528 0.4764; 0.6526 0.1528 0.4764; 0.4025 0.0971 0.4290; 0.4026 0.5972 0.4290; 0.9026 0.0972 0.4290; 0.9025 0.5971 0.4290; 0.0969 0.4029 0.4290; 0.0968 0.9029 0.4290; 0.5969 0.9029 0.4290; 0.5968 0.4029 0.4290; 0.8467 0.8475 0.3819; 0.3467 0.3475 0.3819; 0.3471 0.8471 0.3819; 0.8471 0.3471 0.3819; 0.1522 0.6530 0.3819; 0.1526 0.1526 0.3819; 0.6522 0.1530 0.3819; 0.6526 0.6526 0.3819; 0.4035 0.0993 0.3343; 0.9035 0.5993 0.3343; 0.9003 0.0962 0.3343; 0.4003 0.5962 0.3343; 0.0958 0.4009 0.3343; 0.0989 0.9040 0.3343; 0.5958 0.9009 0.3343; 0.5989 0.4040 0.3343; 0.3461 0.8530 0.2879; 0.1467 0.1537 0.2879; 0.8461 0.3530 0.2879; 0.6467 0.6537 0.2879; 0.3526 0.3465 0.2879; 0.8526 0.8465 0.2879; 0.1532 0.6472 0.2879; 0.6532 0.1472 0.2879; 0.0860 0.3788 0.2421; 0.4131 0.1213 0.2420; 0.5859 0.8788 0.2420; 0.6209 0.4138 0.2420; 0.9131 0.6213 0.2420; 0.1210 0.9139 0.2420; 0.8784 0.0864 0.2420; 0.3783 0.5864 0.2420", "Ge": "0.2498 0.7497 0.7142; 0.2498 0.2497 0.7142; 0.7498 0.7497 0.7142; 0.7498 0.2497 0.7142; 0.9998 0.9998 0.6651; 0.4998 0.9997 0.6650; 0.4998 0.4998 0.6650; 0.9998 0.4997 0.6650; 0.2498 0.7498 0.6185; 0.2499 0.2498 0.6185; 0.7498 0.7498 0.6185; 0.7498 0.2498 0.6185; 0.4998 0.9999 0.5708; 0.4998 0.4999 0.5708; 0.9998 0.9999 0.5708; 0.9998 0.4999 0.5708; 0.2498 0.7499 0.5238; 0.2498 0.2499 0.5238; 0.7498 0.2499 0.5238; 0.7498 0.7499 0.5238; 0.9997 0.0000 0.4762; 0.9997 0.5000 0.4762; 0.4997 0.0000 0.4762; 0.4997 0.5000 0.4762; 0.2497 0.7500 0.4292; 0.7497 0.7500 0.4292; 0.2497 0.2500 0.4292; 0.7497 0.2500 0.4292; 0.9997 0.5001 0.3815; 0.4997 0.0001 0.3815; 0.4997 0.5001 0.3815; 0.9996 0.0001 0.3815; 0.2496 0.7501 0.3349; 0.2496 0.2501 0.3349; 0.7496 0.2501 0.3349; 0.7496 0.7501 0.3349; 0.9996 0.0002 0.2858; 0.9996 0.5002 0.2858; 0.4996 0.0002 0.2858; 0.4996 0.5002 0.2858"}}, "run_times": ["a crystal's r²SCAN+rVV10 relaxation in VASP, with steps from PET-MAD (6 atoms): 347 s on 16 vCPUs (AMD EPYC).", "a search of the faces with the learned potential PET-MAD, 5 runs (30 to 168 atoms): 84 to 1,399 s each on 16 vCPUs (AMD EPYC, Intel Xeon).", "a film's r²SCAN+rVV10 relaxation in VASP, with steps from PET-MAD (30 atoms): 591 s on 16 vCPUs (AMD EPYC).", "a film's r²SCAN+rVV10 relaxation in VASP, with steps from PET-MAD, 8 runs (168 atoms): 1,623 to 4,256 s each on 32 vCPUs (AMD EPYC, Intel Xeon).", "relaxations with the learned potential PET-MAD, 2 runs (168 atoms): 56 to 367 s each on 8 vCPUs (AMD EPYC, Intel Xeon).", "a film's single points in VASP, in r²SCAN+rVV10, r²SCAN, PBEsol and the LDA, with Bader's charges by critic2 (168 atoms): 8,999 s on 32 vCPUs (AMD EPYC).", "a film's one-shot HSE06 single point in VASP, after one in r²SCAN+rVV10 (168 atoms): 8,169 s on 32 vCPUs (Intel Xeon).", "a crystal's single points in VASP, in r²SCAN+rVV10, r²SCAN, PBEsol and the LDA, with Bader's charges by critic2, 2 runs (6 to 24 atoms): 267 to 472 s each on 16 vCPUs (AMD EPYC).", "a crystal's one-shot HSE06 single point in VASP, after one in r²SCAN+rVV10, 2 runs (6 to 24 atoms): 287 to 834 s each on 16 vCPUs (AMD EPYC, Intel Xeon).", "a film's single points in VASP, in r²SCAN+rVV10, r²SCAN, PBEsol and the LDA, with Bader's charges by critic2 (30 atoms): 668 s on 16 vCPUs (Intel Xeon).", "a film's one-shot HSE06 single point in VASP, after one in r²SCAN+rVV10 (30 atoms): 687 s on 16 vCPUs (Intel Xeon).", "a crystal's single points in VASP, in r²SCAN+rVV10, r²SCAN, PBEsol and the LDA, with Bader's charges by critic2 (6 atoms): 159 s on 8 vCPUs (AMD EPYC).", "a crystal's one-shot HSE06 single point in VASP, after one in r²SCAN+rVV10 (6 atoms): 295 s on 8 vCPUs (AMD EPYC).", "a molecule's r²SCAN+rVV10 relaxation in VASP, and its single points in the other functionals (3 atoms): 457 s on 16 vCPUs (AMD EPYC)."]}